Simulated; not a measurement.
{"formula": "Y5TiN6", "space_group": "C2/m", "property": "optical response and colour of a metal", "method": {"name": "r²SCAN", "program": "dft", "known_error": "In our tests on 21 metals, its reflectance near 633 nm missed the measured one by 4 percentage points in the median, but by 19 to 28 in copper, TiN and AuAl₂, and in an earlier test by 38 in VN."}, "notes": ["The spectrum is that of independent particles, without local fields or spin–orbit coupling. The free electrons' damping isn't calculated, but taken as 0.1 eV. The transitions between bands are smeared by 0.1 eV, and their lifetimes, which would smooth peaks and dips, are left out.", "A reflectance is a flat surface's at normal incidence, and the colour is that of its mirror reflection in daylight. They and ε are means over polarisations. The film is free-standing and has that mean ε, and the sunlight is AM1.5G. The sphere is far smaller than the wavelength, and a value for a range is a mean over photon energy.", "The lowest plasmon is taken as the first energy at which ε₁ rises through zero with an ε₂ under 2, or under 5 if that zero is sharp. The strongest peak of energy loss can lie far higher."], "values": {"unscreened_plasma_energy_of_free_electrons_eV": 3.49, "least_unscreened_plasma_energy_over_polarisations_eV": 3.27, "polarisation_of_plasmon_and_onset": "in the direction in which the crystal conducts best", "lowest_plasmon_eV": 1.33, "interband_onset_eV": null, "width_of_clear_window_above_plasmon_eV": 0.49, "reflectance_percent": {"450 nm": 29, "550 nm": 27, "633 nm": 20, "650 nm": 19}, "permittivity_at_633_nm": {"ε1": 6.5, "ε2": 1.6}, "interband_ε2": {"0.5 eV": 11, "0.75 eV": 2.9, "1 eV": 1.1, "1.25 eV": 0.42, "1.5 eV": 0.24, "2 eV": 1.5, "3 eV": 5.8, "5 eV": 6.3}, "colour_CIELAB": {"L*": 58, "a*": -8, "b*": -4, "C*": 9}, "sunlight_absorbed_by_an_opaque_piece_percent": 64, "daylight_through_a_10_nm_film_percent": 64, "width_of_hyperbolic_range_eV": 0.0, "absorption_of_a_small_sphere_in_water_um2_per_um3": {"400 to 700 nm": 9.2, "700 to 1350 nm": 17}, "mean_interband_ε2_from_800_to_2500_nm": 2.2}, "structure": {"cell": {"a": 5.856, "b": 10.136, "c": 5.849, "beta": 109.52}, "sites": [["Y", "2a", 0, 0, 0], ["Y", "4g", 0, 0.3352, 0], ["Y", "4h", 0, 0.1668, 0.5], ["Ti", "2d", 0, 0.5, 0.5], ["N", "4i", 0.2657, 0, 0.7388], ["N", "8j", 0.2358, 0.3434, 0.7376]], "relaxed_in": "r²SCAN", "starting_structure": "a guess, made by putting other elements into a known structure and scaling its cell"}, "ground_state": {"method": "r²SCAN", "program": "dft", "energy_above_hull_meV_per_atom": 83, "magnetic_order": "none"}, "notes_on_the_results": {"notes": ["The free electrons' plasma energy is 3.49 eV (3.8 at 46° from a, 3.4 at 26° from c and 3.3 along b). The plasmon is given for light polarised in the direction in which the crystal conducts best. With the transitions between bands, the lowest plasmon lies at 1.33 eV, where that polarisation's ε₁ rises through zero and ε₂, with the free electrons' part, is 0.68.", "Up to 8 eV, the mean ε₂ of the transitions between bands has local peaks of 6.6 at 2.7 eV and 6.7 at 4.7 eV. For light polarised in the direction in which the crystal conducts best, the ε₂ of the transitions between bands is already over 1 at 0.3 eV, the lowest energy that is looked at, so no onset is given. But it falls under 1 higher up. Counting only energies below 5 eV, it stays there longest from 0.68 eV, and that stretch ends at 1.82 eV. It stays under 1 from the plasmon up to 1.82 eV, which is a clear window of 0.49 eV.", "Between 0.5 and 5 eV, a small sphere of it in water absorbs with its most prominent peak at 1.14 eV, where its cross-section for each volume is 78 μm² per μm³ and ε is −3.5 + 1.1i for the polarisation that absorbs most. The sphere's plasmon needs ε₁ near −3.5 and a small ε₂.", "The remaining notes are on the crystal's structure and ground state.", "The ground state's Fermi level lies about 1.1 eV above a gap of about 0.3 eV, with 1 electron between them for every 12 atoms."]}, "run_times": {"this_property": ["r²SCAN single point with independent-particle optics (12 atoms, 448 k-points, 82 empty bands): 18 min on 16 vCPUs (AMD EPYC)."]}}